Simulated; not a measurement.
{"formula": "La2ICl5", "space_group": "Pm", "property": "spin–orbit splittings at the band edges", "method": {"name": "r²SCAN with spin–orbit coupling", "program": "dft", "known_error": "In our tests on 11 semiconductors with no atom heavier than tellurium, r²SCAN's split-off energies were typically 5% under the measured ones (in Carrier and Wei, arXiv:cond-mat/0403409), while its gaps are usually too narrow, and its spin splittings have had only one test against measurement (Sakano et al., arXiv:1205.3005)."}, "notes": ["The bands, and so the gap, were made self-consistent with spin–orbit coupling, with no atom moved.", "Coordinates of k are in the reciprocal axes of the conventional cell.", "The remaining notes are on the crystal's structure and ground state.", "The gap of a halide in r²SCAN+rVV10 is typically 25 to 35% too narrow, by our tests.", "With spin–orbit coupling a gap in r²SCAN+rVV10 is usually too narrow, so it needn't be nearer the real one than the gap without."], "values": {"r²SCAN_gap_without_the_coupling_eV": 3.63, "r²SCAN_gap_with_the_coupling_eV": 3.39, "valence_top_at": "Γ", "conduction_bottom_at": "zone-boundary point k = (0, 0.5, 0)", "valence_split_off_energy_eV": 0.7, "valence_spin_splitting_meV": 0, "valence_spin_splitting_coefficient_α_eV_Å": 0.1, "conduction_spin_splitting_meV": 0, "conduction_spin_splitting_coefficient_α_eV_Å": "under 0.05"}, "structure": {"cell": {"a": 7.354, "b": 4.413, "c": 7.723, "beta": 116.12}, "sites": [["La", "1a", 0, 0, 0], ["La", "1b", 0.3407, 0.5, 0.6647], ["I", "1a", 0.4329, 0, 0.3982], ["Cl", "1a", 0.0663, 0, 0.6325], ["Cl", "1a", 0.5746, 0, 0.9329], ["Cl", "1b", 0.267, 0.5, 0.0019], ["Cl", "1b", 0.7766, 0.5, 0.7496], ["Cl", "1b", 0.9806, 0.5, 0.2518]], "relaxed_in": "r²SCAN+rVV10", "starting_structure": "a calculated one, made by putting other elements into a structure from the Materials Project or the Crystallography Open Database and relaxing it with the learned potential PET-OMat"}, "ground_state": {"method": "r²SCAN+rVV10", "program": "dft", "energy_above_hull_meV_per_atom": 21, "magnetic_order": "none"}, "notes_on_the_results": {"notes": ["Without the coupling, the valence edge at Γ has three levels within 172 meV. With it, the second pair of levels there lies 100 meV lower than the first, and the third 760 meV lower. That fits one threefold level which the crystal field has split, with a split-off energy of 699 meV, though the levels' orbitals weren't examined.", "Without the coupling, the conduction edge isn't a threefold level that lies clear of the other bands, so it gets no split-off energy.", "Spins at the valence edge: the band's two branches lie within 1 meV of each other. Near Γ they part by 2αk, with a linear coefficient α of 0.10 eV Å along [0 1 0] and next to nothing across it. The spins keep mostly to one axis, along [3 0 −2]. Their component along it makes up 100% of their squared length, with each direction of k weighted by its splitting squared. Rashba's pattern makes up 49% of the spins' squared length, with the same weights.", "Spins at the conduction edge: the band's two branches lie within 1 meV of each other. Near the zone-boundary point k = (0, 0.5, 0) they have no splitting that is linear in k, or one with a coefficient under 0.05 eV Å. The fit gives about 0.019, which is too small to be resolved here."]}, "run_times": {"this_property": ["r²SCAN single point, 2 runs (8 atoms): 9 s (45 k-points) and 27 s (180 k-points) on 4 vCPUs (Intel Xeon).", "r²SCAN single point with band energies, 2 runs (8 atoms, 45 k-points): 13 s (bands at 24 k-points) and 20 s (bands at 102 k-points) on 4 vCPUs (Intel Xeon).", "r²SCAN+SOC single point with band energies (8 atoms, 45 k-points, with a search for the band edges over many further k-points): 50 s on 16 vCPUs (Intel Xeon).", "Together these used 18 vCPU-minutes."]}}